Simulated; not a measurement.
{"formula": "GaAl", "space_group": "I4_1/amd", "property": "Bader charges", "method": {"name": "r²SCAN, with Bader's analysis of the density", "program": "our DFT code", "known_error": "In our tests on over 100 crystals, our DFT code's and VASP's mean charges of an element differed by 0.01 e in the median, and by about 0.3 e at most, in perchlorates, where our DFT code's match a calculation with all the electrons."}, "notes": ["A Bader charge is not an oxidation state: in a salt it's usually smaller, and in an alloy it also counts how the atoms share the space.", "Our own script averages the atoms' charges, and gives any maximum of the density on a bond between two like atoms of a non-metal or metalloid to those atoms.", "Electrons between the atoms, as in an electride, count as an atom's unless the density has a maximum there."], "structure": {"origin_choice": 2, "cell": {"a": 3.96, "c": 8.439}, "sites": [["Ga", "4a", 0, 0.75, 0.125], ["Al", "4b", 0, 0.25, 0.375]], "relaxed_in": "r²SCAN", "starting_structure": "a calculated one from the Alexandria database"}, "values": {"mean_charges_e": {"Ga": -0.56, "Al": 0.56}, "mean_basin_volumes_Å3": {"Ga": 19.1, "Al": 14.0}}, "ground_state": {"method": "r²SCAN", "program": "our DFT code", "energy_above_hull_meV_per_atom": 95, "magnetic_order": "none"}, "notes_on_the_results": {"notes": ["The remaining notes are on the crystal's structure and ground state.", "The crystal's relaxation began in space group Fddd with 4 atoms in the primitive cell, and ended within 0.03 Å of the higher symmetry of space group I4_1/amd."]}, "run_times": {"this_property": ["Our DFT code, r²SCAN single point with Bader charges (4 atoms, 3,200 k-points): 36 s on 4 vCPUs (Intel Xeon)."]}}